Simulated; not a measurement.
{"film": "amorphous SrTiO₃", "guest": "Y", "method": "Plane-wave PAW DFT in our DFT code, at Γ, in fixed periodic cells with one added atom of the guest. Many starts were proposed by a learned potential, and r²SCAN found every structure here, with a cutoff of 330 eV, coarse grids and a held total spin. Energies are single points at those structures, with a free spin and the program's search for lower electronic states, in r²SCAN, r²SCAN+rVV10 and PBEsol at 570 eV, and in HSE06 and DD-PBE0 at 510 eV. (The cutoffs are smooth, and the program's warnings quote their upper ends, 10% higher.) Another method may prefer another site, spin or path than r²SCAN's. DD-PBE0 is PBE0 with 1/ε∞ of exact exchange, here 0.26. A full shell with a wide gap was tested for a magnetic state only in r²SCAN. There is no spin–orbit coupling, and no thermal or zero-point term. A cell's highest filled and lowest empty Kohn–Sham levels are given where they lie at the guest, shifted for its images, which can put them outside the gap.", "cells": "The film is modelled by 6 periodic cells, with no surface, which were chosen from 8 for a low energy and a wide gap. First the learned potential PET-MAD-S 1.6 quenched them from the melt at a median rate of about 60 K/ps, with springs to keep hot anions from pairing. r²SCAN, in an earlier build of our DFT code, then aged each by keeping whichever of over 100 local disturbances lowered it, and r²SCAN+rVV10 relaxed it to zero stress. This record uses 2 of them.", "check_against_measurements": "We found no measured energy of solution or charge level to check these against. Ten ions' bonds in silica, two silicate glasses and As₂Se₃ were a mean of 3.7% from those in X-ray absorption, and mostly too long, which missed our mark of 3%. The measured ions have compensating charges nearby, which these lack, and six are in a glass of another composition.", "known_errors": "Cells scatter by a median 0.14 eV, and in 10 trials another seed's first search moved the stablest energy by a mean of 0.15 eV (each about 6% of a typical one), and at worst by 0.65 eV. In cells four times as large, 9 energies at charge +1 moved by a mean of 0.02 eV (about 1%), 16 at +2 by 0.10 eV (2%), and 10 at higher charges by 0.25 eV (5%), and at worst by 0.53 eV. About a tenth of charged sites have a potential that is centred away from the guest, and can be further off. VASP's r²SCAN, at the same structures, differed from 21 energies of solution by a mean of 0.04 eV (1.5%). A search twice as hard found a site over 0.1 eV lower for 16 of 81 charges, and ended that much higher for 3. Real films have rarer and deeper sites, and other defects, than a few small cells do, and their density may differ.", "film_alone": {"atoms_in_a_cell": {"O": 63, "Sr": 21, "Ti": 21}, "density_g_per_cm3": 4.22, "r²SCAN_permittivity_at_Γ_as_a_median_of_three_cells": {"static": 15.32, "optical": 3.8}, "gap_at_Γ_eV": {"r²SCAN": 3.57, "r²SCAN+rVV10": 3.56, "PBEsol": 3.17, "HSE06": 4.8, "DD-PBE0": 5.67}}, "definitions": "An energy of solution is that of moving one atom from its own crystal (hcp Y, relaxed in each semilocal method on a dense mesh), or from the vacuum, to the lowest site found in a cell. Any electrons go to or from the middle of that method's gap. A real contact sets another Fermi level, and each eV higher adds the charge × 1 eV, so a negative energy needn't mean that the metal dissolves. A charge is the whole cell's, and needn't be the guest's oxidation state. Its images are corrected by Kumagai and Oba's scheme. Charges from 0 to +3 were tried. A learned potential relaxed over 100 starts in a cell, in its voids and its bonds, and at each charge r²SCAN relaxed the lowest few and some others. In cell 1 r²SCAN also started from low sites found there for Mo, Ru and La. In cell 2 r²SCAN also started from low sites found there for Au, La and Rh. The guest replaces no atom, so a slow reaction with the film could end lower. A charge has values only if r²SCAN leaves no loose electron, hole or spin in the film in at least half of the cells, though the film's own bonds may take up or give a pair of electrons. A level under 0 or over the gap lies in a band. Two of the film's atoms count as bonded up to 0.33 Å over their covalent radii's sum, unless both are Si, Ge, B or P and they share two or more N, O or C neighbours. A bond is listed as broken or made only if their distance also changes by over 0.5 Å, and a metal's contacts with metals, Si or Ge aren't listed.", "stablest_charge_at_mid-gap": {"r²SCAN": "+3", "r²SCAN+rVV10": "+3", "PBEsol": "+3", "HSE06": "+3", "DD-PBE0": "+3"}, "its_mean_energy_of_solution_eV": {"from_its_crystal": {"r²SCAN": -6.0, "r²SCAN+rVV10": -6.19, "PBEsol": -5.47}, "from_the_free_atom": {"r²SCAN": -10.11, "r²SCAN+rVV10": -10.53, "PBEsol": -10.08, "HSE06": -10.13, "DD-PBE0": -10.23}}, "references'_moments_μB": {"the_free_atom": 1.0, "an_atom_of_its_crystal": {"r²SCAN": 0.7, "r²SCAN+rVV10": 0.6, "PBEsol": 0.0}}, "methods_agree_on": {"the_sign_from_its_crystal": true, "the_sign_from_the_free_atom": true}, "by_charge": {"+3": {"mean_from_its_crystal_eV": {"r²SCAN": -6.0, "r²SCAN+rVV10": -6.19, "PBEsol": -5.47}, "mean_from_the_free_atom_eV": {"r²SCAN": -10.11, "r²SCAN+rVV10": -10.53, "PBEsol": -10.08, "HSE06": -10.13, "DD-PBE0": -10.23}, "r²SCAN_lowest_sites": {"cell 1": {"from_its_crystal_eV": -6.28, "charge_correction_in_that_eV": 0.77, "film's_bonds_changed": {"broken": {"Sr–O": 10, "Ti–O": 1}, "made": {"Sr–O": 8}}, "neighbours_Å": "O 2.27, O 2.28, O 2.30, O 2.32, O 2.36, O 2.42, O 2.43", "guest's_Bader_charge_e": 2.23, "cell's_moment_μB": 0, "atoms_within_3.6_Å_of_the_guest_xyz": "O 1.13 -1.34 1.43; O 1.23 -0.10 -1.91; O 0.25 2.27 -0.26; O -1.60 0.45 1.62; O -1.97 0.34 -1.25; O -0.90 -2.23 -0.32; O 2.30 0.64 0.47; Ti 1.84 2.58 0.52; Ti 3.01 -0.25 -1.20; Sr -0.28 -1.93 -2.78; Ti 2.69 -0.50 2.14; Sr -0.50 -1.39 3.19"}, "cell 2": {"from_its_crystal_eV": -5.72, "charge_correction_in_that_eV": 0.81, "film's_bonds_changed": {"broken": {"Sr–O": 17, "Ti–O": 1}, "made": {"Sr–O": 18}}, "neighbours_Å": "O 2.15, O 2.16, O 2.23, O 2.24, O 2.26, O 3.04", "guest's_Bader_charge_e": 2.23, "cell's_moment_μB": 0, "atoms_within_3.6_Å_of_the_guest_xyz": "O 0.53 2.07 0.15; O -0.45 -0.69 -1.99; O 0.29 -1.71 1.41; O -2.20 -0.19 0.40; O 2.24 -0.25 0.12; O -1.79 1.95 -1.50; Ti 2.28 -1.81 0.92; Ti -3.04 1.14 -0.54; Ti -0.57 0.68 -3.24; O 1.67 -2.84 -0.67; O 0.57 2.04 -2.73"}}}}, "charges_with_no_value": {"0": "In r²SCAN an electron lies in the film, away from the guest, in most or all of the cells.", "+1": "In r²SCAN an electron lies in the film, away from the guest, in most or all of the cells.", "+2": "In r²SCAN an electron lies in the film, away from the guest, in most or all of the cells."}, "run_times": ["the guest's starting places, by geometry alone, 2 runs: 6 to 7 s each on 4 vCPUs (AMD EPYC 9755).", "relaxations with a learned potential, and not DFT, 16 runs (106 atoms): 4 to 20 s each on one shared H100.", "relaxations at each charge, in r²SCAN at the searches' cutoff, in our DFT code, 2 runs (106 atoms): 79 to 84 s each on one H100.", "relaxations at each charge, in r²SCAN at the searches' cutoff, in our DFT code, 3 runs (106 atoms): 2 to 268 s each on 4 vCPUs (AMD EPYC 9755).", "single points in r²SCAN, then r²SCAN+rVV10, then PBEsol, with the search for lower states, in our DFT code, 4 runs (105 to 106 atoms): 117 to 191 s each on 8 vCPUs (AMD EPYC, AMD EPYC 9755).", "single points in HSE06, then DD-PBE0, with the search for lower states, in our DFT code, 2 runs (105 atoms): 17 to 21 s each on one H200.", "relaxations of the film with the guest taken out, in r²SCAN at the searches' cutoff, in our DFT code, 2 runs (105 atoms): 135 to 140 s each on 4 vCPUs (AMD EPYC 9755).", "single points in r²SCAN, with the search for lower states, in our DFT code, 2 runs (105 atoms): 116 to 132 s each on 8 vCPUs (AMD EPYC 9755).", "single points in HSE06, then DD-PBE0, with the search for lower states, in our DFT code, 2 runs (106 atoms): 17 to 22 s each on one H100.", "the free atom in r²SCAN, in our DFT code (1 atoms): 145 s on 8 vCPUs (AMD EPYC).", "the free atom in r²SCAN+rVV10, in our DFT code (1 atoms): 207 s on 8 vCPUs (AMD EPYC).", "the free atom in PBEsol, in our DFT code (1 atoms): 84 s on 8 vCPUs (AMD EPYC).", "the free atom in HSE06, in our DFT code (1 atoms): 171 s on 8 vCPUs (AMD EPYC).", "the free atom in DD-PBE0, in our DFT code (1 atoms): 229 s on 8 vCPUs (Intel Xeon).", "the guest's own crystal, relaxed in r²SCAN, in our DFT code (2 atoms): 64 s on 8 vCPUs (AMD EPYC).", "the guest's own crystal, relaxed in r²SCAN+rVV10, in our DFT code (2 atoms): 63 s on 8 vCPUs (AMD EPYC).", "the guest's own crystal, relaxed in PBEsol, in our DFT code (2 atoms): 26 s on 8 vCPUs (AMD EPYC)."]}